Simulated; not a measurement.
{"formula": "Y2FeIrAl4", "space_group": "Amm2", "property": "Bader charges", "method": {"name": "r²SCAN, with Bader's analysis of the density", "program": "our DFT code", "known_error": "In our tests on over 100 crystals, our DFT code's and VASP's mean charges of an element differed by 0.01 e in the median, and by about 0.3 e at most, in perchlorates, where our DFT code's match a calculation with all the electrons."}, "notes": ["Sites are numbered by element in the order of the structure's list, and are given only where an element's atoms differ by 0.05 e or more.", "A Bader charge is not an oxidation state: in a salt it's usually smaller, and in an alloy it also counts how the atoms share the space.", "Our own script averages the atoms' charges, and gives any maximum of the density on a bond between two like atoms of a non-metal or metalloid to those atoms.", "Electrons between the atoms, as in an electride, count as an atom's unless the density has a maximum there.", "The values leave out spin–orbit coupling.", "The remaining notes are on the crystal's structure and ground state.", "r²SCAN puts the magnetic metals Cr, Fe and Co too low in energy beside many of their compounds, so one that has been made can seem unstable, most of all where that element is among its competing phases.", "A non-collinear magnetic order, of which none was calculated, may be lower.", "r²SCAN can give a metal moments that are too large, or that the real one lacks, and can choose the wrong order."], "structure": {"cell": {"a": 7.033, "b": 4.118, "c": 10.345}, "sites": [["Y", "2a", 0, 0, 0], ["Y", "2b", 0.5, 0, 0.1323], ["Fe", "2a", 0, 0, 0.2774], ["Ir", "2b", 0.5, 0, 0.8534], ["Al", "4c", 0.1933, 0, 0.7201], ["Al", "4c", 0.3039, 0, 0.4119]], "relaxed_in": "r²SCAN", "starting_structure": "a calculated one from the Open Quantum Materials Database"}, "values": {"mean_charges_e": {"Y": 1.63, "Fe": -2.5, "Ir": -4.24, "Al": 0.87}, "charges_of_unlike_sites_e": {"Y1": 1.58, "Y2": 1.68, "Al1": 0.72, "Al2": 1.02}, "mean_basin_volumes_Å3": {"Y": 16.0, "Fe": 26.5, "Ir": 36.7, "Al": 13.7}}, "ground_state": {"method": "r²SCAN", "program": "our DFT code", "energy_above_hull_meV_per_atom": 87, "magnetic_order": "antiferromagnetic"}, "run_times": {"this_property": ["Our DFT code, r²SCAN single point with Bader charges (16 atoms, 288 k-points, spin-polarised): 34 s on 16 vCPUs (AMD EPYC)."]}}